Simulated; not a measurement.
{"material": "amorphous Si₅₄Al₂₄Y₂₂ oxynitride with 18% N", "nominal_atomic_percent": {"Al": 9.15, "N": 11.14, "O": 50.75, "Si": 20.58, "Y": 8.38}, "how_its_cells_were_made": "The learned potential PET-MAD-S 1.6 cooled 6 melts of about 99 atoms (starting temperature 3900 to 4500 K) at 86 to 99 K/ps, with its pressure corrected to DFT's, to 45% of their starting temperature, and then to 300 K in a few ps. VASP, in r²SCAN+rVV10 without spin, then relaxed each glass's atoms and volume at 0 K. Springs kept the hot anions from pairing. So fast a quench leaves more disorder than a real glass has, and the composition may really crystallise or unmix.", "cell": "Number 5 of 6. One cell's values scatter about the glass's.", "atoms_in_the_cell": {"Al": 10, "N": 11, "O": 52, "Si": 20, "Y": 9}, "structure": {"method": "A learned potential's quench, last relaxed in r²SCAN+rVV10 by our DFT code.", "cubic_cell_side_angstrom": 11.005, "positions_angstrom": {"Al": [[7.24, 1.74, 7.77], [8.56, 10.14, 7.8], [0.28, 0.71, 8.39], [3.0, 7.14, 0.85], [6.92, 2.76, 5.27], [9.57, 3.1, 2.81], [2.59, 4.35, 5.37], [0.99, 3.64, 9.97], [0.28, 8.69, 8.33], [0.12, 4.4, 6.36]], "N": [[1.97, 0.93, 7.61], [10.26, 10.23, 8.55], [2.7, 2.4, 2.74], [9.56, 8.0, 4.89], [8.41, 2.43, 6.44], [0.43, 1.36, 1.37], [8.75, 10.68, 5.91], [6.86, 5.19, 10.66], [7.84, 3.04, 8.97], [8.39, 4.44, 2.68], [5.44, 4.42, 8.32]], "O": [[1.85, 9.2, 8.83], [0.06, 2.04, 9.77], [6.03, 7.66, 0.52], [6.68, 1.52, 4.1], [5.96, 6.9, 6.73], [10.33, 5.62, 5.45], [10.86, 5.02, 10.37], [10.37, 3.78, 7.78], [3.81, 3.53, 6.21], [10.57, 7.67, 9.69], [5.39, 6.94, 9.27], [9.63, 1.86, 4.13], [7.26, 0.22, 8.55], [1.69, 6.5, 9.13], [1.02, 7.35, 4.26], [2.02, 10.81, 10.91], [2.18, 4.03, 8.77], [3.49, 8.53, 10.87], [7.92, 8.78, 8.75], [8.8, 9.67, 3.17], [6.86, 6.54, 3.37], [4.12, 5.79, 0.35], [3.99, 10.54, 9.3], [2.85, 5.46, 4.13], [4.42, 10.71, 6.8], [5.91, 10.09, 3.16], [8.19, 5.17, 7.25], [0.19, 3.73, 2.56], [2.16, 10.67, 2.56], [5.58, 1.35, 1.71], [1.81, 0.72, 4.84], [7.11, 8.73, 5.09], [1.91, 3.46, 0.47], [9.26, 0.45, 10.89], [3.5, 7.97, 5.03], [4.24, 1.93, 8.4], [3.03, 7.53, 2.51], [5.72, 2.77, 10.51], [0.07, 9.65, 1.19], [5.94, 2.3, 6.69], [1.22, 3.13, 5.62], [10.78, 1.26, 6.55], [1.24, 6.88, 0.67], [9.04, 7.48, 1.23], [7.13, 10.0, 0.28], [4.22, 0.59, 4.01], [6.78, 4.43, 4.83], [1.6, 5.31, 6.62], [9.25, 2.77, 0.87], [5.57, 4.32, 2.48], [0.34, 7.74, 6.91], [3.66, 6.14, 7.55]], "Si": [[2.77, 9.68, 10.01], [3.62, 0.49, 7.94], [1.16, 10.82, 1.29], [6.5, 3.91, 9.62], [0.55, 6.52, 10.27], [5.23, 6.08, 7.86], [9.37, 1.25, 5.6], [2.72, 0.91, 3.49], [5.66, 0.68, 3.17], [10.24, 1.64, 0.21], [2.32, 5.47, 8.08], [1.36, 1.53, 6.14], [6.86, 4.9, 3.22], [1.31, 2.79, 1.88], [5.6, 6.3, 10.81], [2.69, 7.07, 4.01], [8.75, 3.75, 7.66], [10.88, 7.19, 5.49], [8.58, 9.39, 4.79], [4.73, 3.13, 7.44]], "Y": [[7.73, 6.48, 5.57], [4.31, 3.33, 1.21], [8.85, 5.24, 0.69], [10.5, 8.18, 2.67], [4.99, 9.41, 5.21], [7.17, 1.18, 0.1], [7.05, 8.47, 2.26], [5.99, 9.12, 9.67], [9.24, 9.26, 10.62]]}}, "density": {"method": "The volume that VASP's r²SCAN+rVV10 gave after the learned potential's quench.", "known_error": "It was 4% from the measured density (root mean square) in 45 oxide glasses and dense films.", "g_per_cm3": 3.26}, "thermal_conductivity": {"method": "Calculated by the harmonic theory of Allen and Feldman, in r²SCAN+rVV10 without spin, by our plane-wave PAW DFT code. That relaxed the cell's atoms again at its volume, to 0.003 eV/Å, and found its force constants by perturbation theory, at 500 eV and Γ. They were interpolated to 4×4×4 wavevectors, with the long-ranged forces of the Born charges. A mode's diffusivity sums its couplings to the others by the heat flux, and we gave that sum's delta function a Gaussian's standard deviation of 1.4 meV, which is four spacings of the lower half of the modes. The modes have Bose–Einstein statistics, and the structure is frozen at every temperature. Anharmonicity, the long free paths of sound waves, any electrons' heat and a film's interfaces are left out.", "known_error": "It usually reads low, and it failed its check on films. For about 55 bulk oxide glasses at room temperature, it gave a median 0.8 of the measured value, and 0.65 to 1.1 for eight in ten. About a quarter of those were measured as diffusivities, which we multiplied by our own heat capacities. For 19 oxide and nitride films the median was 0.8 too, but that range was 0.5 to 1.6, and it predicted the changes between one laboratory's films no better than assuming none. In–Zn and In–Ga–Zn oxides read 0.45 to 0.75, and no oxide of Hf or Zr could be checked. Other temperatures are nearly unchecked, and the cold values can be much lower still, as Si₃N₄'s was at 100 K.", "at_300_k_w_per_m_k": 0.838, "along_x_y_and_z_at_300_k_w_per_m_k": [0.817, 0.863, 0.836], "by_temperature_w_per_m_k": {"100 K": 0.41, "150 K": 0.576, "200 K": 0.692, "250 K": 0.776, "300 K": 0.838, "400 K": 0.922, "500 K": 0.973, "600 K": 1.01}}, "dielectric_response": {"method": "Perturbation theory in r²SCAN+rVV10 by our DFT code, on a shifted 2×2×2 mesh, with the ions' part from the harmonic modes at Γ. One soft mode can dominate that part in a cell.", "known_error": "These weren't themselves checked against measurements. In 356 oxide cells both constants were a median 2% above those of a method in VASP, whose static constant erred by about 25% against measured oxides. That one was 1.6 to 1.8 times too high for five of nine films with much La or Zr, and only 0.4 to 0.6 of the four highest measured constants, those of Nb₂O₅, SrTa₂O₆, LaLuO₃ and a bismuth borate.", "electronic_dielectric_constant": 2.99, "static_dielectric_constant": 7.98, "mean_born_charges_e": {"Al": 2.71, "N": -2.21, "O": -1.89, "Si": 3.18, "Y": 3.55}}, "run_times": ["r²SCAN+rVV10 relaxation, perturbation theory with a field and Allen–Feldman sums in our DFT code (102 atoms): 393 s on 16 vCPUs (AMD EPYC)."]}